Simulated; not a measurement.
{"formula": "Co2MnSn", "space_group": "Fm-3m", "property": "plasma frequency and Fermi velocity", "method": {"name": "r²SCAN", "program": "The DFT code and BoltzTraP2 26.3.1", "known_error": "In our tests on 28 metals, its plasma frequencies missed the measured ones by 13% in the median and were mostly too high, most of all in the magnets Fe and FeSn, at 1.7 and 2.6 times the measured."}, "notes": ["BoltzTraP2 interpolated the bands from 145 irreducible k-points. The sums over the Fermi surface are at 300 K, without spin–orbit coupling. The plasma frequency is Drude's, unscreened. All electrons are taken to have one mean free path λ, which isn't calculated. Correlations that make electrons heavier are left out.", "These are the figures of the magnetic order that is given, and can change much with that order.", "The remaining notes are on the crystal's structure and ground state.", "A non-collinear magnetic order, of which none was calculated, may be lower.", "r²SCAN can give a metal moments that are too large, or that the real one lacks, and can choose the wrong order."], "values": {"plasma_frequency_eV": 5.2, "rms_fermi_velocity_1e5_m_per_s": 5.98, "resistivity_times_mean_free_path_1e-16_ohm_m2": 11.8, "spin_polarisation_of_current_percent": 86}, "structure": {"cell": {"a": 5.951}, "sites": [["Co", "8c", 0.25, 0.25, 0.25], ["Mn", "4a", 0, 0, 0], ["Sn", "4b", 0.5, 0.5, 0.5]], "relaxed_in": "r²SCAN", "starting_structure": "a measured one from the Crystallography Open Database"}, "ground_state": {"method": "r²SCAN", "program": "dft", "energy_above_hull_meV_per_atom": 0, "magnetic_order": "ferromagnetic"}, "notes_on_the_results": {"notes": ["The mean plasma frequency is 5.01 eV for the majority spin and 1.40 eV for the minority spin, which add in squares. In these sums the two spins have 0.25 and 0.13 states per eV and atom, with root-mean-square velocities of 7.13 and 2.72 × 10⁵ m/s. With one relaxation time, the current's spin polarisation is 86%, in favour of the majority spin."]}, "run_times": {"this_property": ["r²SCAN single point with band energies, 3 runs (4 atoms, 16×16×16 k-mesh, spin-polarised): from 44 s (bands at 145 k-points) to 78 s (bands at 320 k-points) on 4 vCPUs (Intel Xeon), summing to 2.8 min.", "BoltzTraP2, band interpolation and Boltzmann transport, 2 runs (4 atoms, 6 bands): 21 s (56 irreducible k-points) and 21 s (145 irreducible k-points) on 4 vCPUs (AMD EPYC).", "Together these used 14 vCPU-minutes."]}}